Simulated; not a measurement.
{"formula": "RbEr2Cu3S5", "space_group": "Cmcm", "property": "electric field gradients and quadrupole couplings", "method": {"name": "r²SCAN", "program": "our DFT code", "known_error": "In our tests on 74 crystals, 83 quadrupole couplings of various elements lay typically 10% from the measured ones, and within 25% four times in five, though small ones can be far off."}, "notes": ["The gradients are for atoms at rest. Vzz is the tensor's principal value of largest size. A coupling is the size of eQVzz/h, for the isotope's tabulated quadrupole moment Q (Stone, IAEA, INDC(NDS)-0833, 2021). A site's number counts its element's sites in the structure's order.", "Any hyperfine field from the 4f moments of Er is left out.", "The remaining notes are on the crystal's structure and ground state.", "Er is calculated as trivalent, with its 4f electrons held in the core, so their moment and levels are left out. Its PAW file is pslibrary's, regenerated with an added f projector that was set by agreement with VASP.", "r²SCAN puts Cu's and Ag's filled d levels too high, so such a compound's gap is typically 0.6 to 1.1 eV too narrow, and can close."], "caution": "Some of these results are doubtful; see the notes after them.", "structure": {"cell": {"a": 3.912, "b": 13.828, "c": 16.381}, "sites": [["Rb", "4c", 0, 0.0653, 0.25], ["Er", "8f", 0, 0.1929, 0.5933], ["Cu", "4c", 0, 0.3465, 0.25], ["Cu", "8f", 0, 0.4176, 0.5371], ["S", "4c", 0, 0.762, 0.25], ["S", "8f", 0, 0.1676, 0.0687], ["S", "8f", 0, 0.4376, 0.1138]], "relaxed_in": "r²SCAN", "starting_structure": "a measured one from the Crystallography Open Database"}, "values": {"sites": {"Rb": {"Vzz_1e21_V_per_m2": 4.32, "asymmetry": 0.51, "isotope": "87Rb", "quadrupole_coupling_size_MHz": 13.9, "highest_NQR_line_MHz": 7.27}, "Er": {"Vzz_1e21_V_per_m2": null}, "Cu1": {"Vzz_1e21_V_per_m2": -6.39, "asymmetry": 0.45, "Vzz_axis": "along a", "isotope": "63Cu", "quadrupole_coupling_size_MHz": 34.0, "highest_NQR_line_MHz": 17.6}, "Cu2": {"Vzz_1e21_V_per_m2": 1.6, "asymmetry": 0.77, "Vzz_axis": "at 67° to its shortest bond (to S)", "isotope": "63Cu", "quadrupole_coupling_size_MHz": 8.51, "highest_NQR_line_MHz": 4.66}, "S1": {"Vzz_1e21_V_per_m2": 4.65, "asymmetry": 0.88, "isotope": "33S", "quadrupole_coupling_size_MHz": 7.8, "highest_NQR_line_MHz": 4.37}, "S2": {"Vzz_1e21_V_per_m2": -5.57, "asymmetry": 0.91, "isotope": "33S", "quadrupole_coupling_size_MHz": 9.35, "highest_NQR_line_MHz": 5.28}, "S3": {"Vzz_1e21_V_per_m2": 8.77, "asymmetry": 0.47, "isotope": "33S", "quadrupole_coupling_size_MHz": 14.7, "highest_NQR_line_MHz": 7.63}}}, "ground_state": {"method": "r²SCAN", "program": "our DFT code", "energy_above_hull_meV_per_atom": 0, "magnetic_order_without_4f_moments": "none"}, "notes_on_the_results": {"notes": ["In 10²¹ V/m², Vzz comes out as −7.28 (asymmetry 0.41) at Er. That isn't given as a value, since the 4f electrons are frozen as a round shell, which leaves out their own gradient.", "By Löwdin's projections, Cu1's d orbitals hold 9.81 electrons, and dxy + dx²−y² − (dxz + dyz)/2 − dz² is +0.01, with z along the axis of Vzz; Cu2's d orbitals hold 9.80 electrons, and dxy + dx²−y² − (dxz + dyz)/2 − dz² is −0.01, with z along the axis of Vzz. These counts move charge from anions to cations, so they compare only between sites with like neighbours, and to about 0.03 electron. A positive imbalance makes Vzz more positive, but uneven p orbitals, which aren't counted, often outweigh it.", "Where the asymmetry is near 1, Vzz's sign and axis say little."]}, "run_times": {"this_property": ["Our DFT code, r²SCAN single point with electric field gradients (22 atoms, 96 k-points): 24 s on 16 vCPUs (AMD EPYC).", "Our DFT code, r²SCAN single point (22 atoms, 96 k-points): 25 s on 16 vCPUs (AMD EPYC).", "Together these used 13 vCPU-minutes."]}}